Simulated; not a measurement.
{"formula": "CaTiGeO5", "space_group": "C2/c", "property": "point defect", "of": {"defect": "Ge vacancy"}, "method": {"name": "r²SCAN supercell at one k-point, searched from several starting structures in PBEsol, corrected for its size, and set against HSE06's band edges", "program": "VASP 6.6.1, with our DFT code for the band edges and the permittivity, and pydefect 0.10.1 for the correction", "known_error": "This sort of defect wasn't checked systematically, but donors' levels deeper than 0.1 eV were 0.4 eV from measured ones on average, and anion vacancies' 0.6 eV; formation energies were 0.5 eV off for Schottky and Frenkel pairs, nearly all in halides, and a like calculation of neutral oxygen vacancies was 0.8 eV off."}, "notes": ["Charges from +4 to −4 were calculated, in a supercell of 80 atoms whose images lie 10.0 Å apart. There, at one mean-value k-point, away from Γ, VASP relaxed 68 defect structures with PBEsol, and then, with r²SCAN, the best at each charge that the defect held. A relaxation stops, often at its first step in the second functional, once it is predicted to gain under 4 meV more in the first or 8 meV in the second, and that gain is counted. One that runs out of steps may have up to 50 meV left. The size correction (after Kumagai and Oba) uses a static permittivity taken as 16 to over 200 by axis. In our DFT code's perturbation theory with r²SCAN a polar vibration is imaginary, at 90i cm⁻¹, so the crystal has no static permittivity of its own, and that vibration is taken as real and very soft.", "Each charge's spin was chosen at a k-point that splits degenerate levels, and in PBEsol unless another came close there, so a higher one may be the true one. Only the nearest neighbours are listed, so longer bonds may be left out.", "The remaining notes are on the crystal's structure and ground state.", "In a wide-gap oxide of Ti, V, Nb, Ta, Mo or W, the gap in r²SCAN is typically 0 to 15% below the measured edge of absorption, by our tests."], "caution": "Some of these results are doubtful; see the notes after them.", "structure": {"cell": {"a": 6.67, "b": 8.881, "c": 7.133, "beta": 113.68}, "sites": [["Ca", "4e", 0, 0.3256, 0.25], ["Ti", "4a", 0, 0, 0], ["Ge", "4e", 0, 0.6815, 0.25], ["O", "4e", 0, 0.0669, 0.25], ["O", "8f", 0.1055, 0.2088, 0.6065], ["O", "8f", 0.1902, 0.4424, 0.921]], "relaxed_in": "r²SCAN", "starting_structure": "a calculated one from the Materials Project"}, "values": {"stable_charges": null, "transition_levels": null, "formation_energy_with_fermi_level_at_valence_band_top_eV": null, "formation_energy_with_fermi_level_in_mid_gap_eV": null}, "ground_state": {"method": "r²SCAN", "program": "our DFT code", "energy_above_hull_meV_per_atom": 0, "magnetic_order": "none"}, "notes_on_the_results": {"notes": ["By its imaginary polar vibration the perfect crystal would distort at 0 K, and these numbers are for the undistorted form.", "The band edges are HSE06's, by our DFT code, 4.5 eV apart. Aligned by the mean electrostatic potential, HSE06's valence-band top lies 0.72 eV below r²SCAN's, and its conduction-band bottom 0.50 eV above r²SCAN's, whose gap is 3.27 eV with the supercell's settings. Unless it is said below, a deep level stays put while those edges move, so its depth changes by that edge's shift.", "The defect's levels aren't settled, since at a charge of +4 a run didn't finish or didn't settle.", "The study goes on without counting those runs of the defect, so none of the numbers below is settled. As the Fermi level rises through the gap, the defect's charge goes from +4 to +3, then +2, then +1, then −4. (+4/+3) lies 0.48 eV above the valence-band top and 4.00 eV below the conduction-band bottom. (+3/+2) lies 1.63 eV above the valence-band top and 2.85 eV below the conduction-band bottom. (+2/+1) lies 1.95 eV above the valence-band top and 2.53 eV below the conduction-band bottom. (+1/−4) lies 1.99 eV above the valence-band top and 2.49 eV below the conduction-band bottom. It takes more than one electron at once (negative U), and there the charge 0 lies 0.06 eV higher, −1 lies 0.09 eV higher, −2 lies 0.37 eV higher and −3 lies 0.08 eV higher.", "At a charge of −4, its 4 nearest O (at first 1.75 Å away) move about 0.15 Å outwards. At a charge of +1, with one unpaired electron and 94% of the atoms' spin on three O, one O atom nearby moves 1.5 Å, into the empty site, and then has 2 O at 1.34 to 1.39 Å. At a charge of +2, one O atom nearby moves 1.8 Å, into the empty site, and then has 2 O at 1.45 Å, while one other O atom moves 0.9 Å away from the site, and 5 atoms have between them formed 3 O–O bonds of 1.45 to 1.50 Å. At a charge of +3, with one unpaired electron and 93% of the atoms' spin on three O, one O atom nearby moves 1.8 Å, into the empty site, and then has 2 O at 1.36 Å, while one other O atom moves 0.9 Å away from the site, and 5 atoms have between them formed 3 O–O bonds of 1.36 to 1.48 Å. At a charge of +4, with two unpaired electrons and 38% of the atoms' spin on one O, one O atom nearby moves 1.8 Å, into the empty site, and then has 1 O at 1.31 Å, while one other O atom moves 1.7 Å, and 4 atoms have between them formed 2 O–O bonds of 1.31 Å.", "Formation energy, not settled: 4.32 eV with the Fermi level in mid-gap (−0.72 eV at the valence-band top and −4.63 eV at the conduction-band bottom), under the conditions of growth that favour the defect most, with a chemical potential, counted from the element at 0 K, of −3.47 eV for Ge, in equilibrium with O₂ gas at 1000 K and 1 bar and solid CaTiO₃ from the Materials Project. Under the conditions that favour it least, it costs 3.47 eV more. Where the energy is below zero, the defect would form until it had moved the Fermi level.", "At a charge of +1 the defect can capture an electron from the conduction-band bottom, which frees 2.43 eV. Its luminescence isn't settled, since its levels aren't, so these numbers are only for information. The atoms then rearrange, by 12.0 amu^½ Å in mass-weighted distance, and give 1.50 eV to phonons, so the emission peaks at 0.93 eV. Of that relaxation, 0.42 eV is the correction for the cell's size, mostly for the ions' polarisation beyond it. The motion and its forces are only those within the cell. An atom moves by 1.5 Å or more, so that distance is too long if a like site lies nearer. By the forces that set off that motion, the phonons' mean energy is 73 meV, and so the Huang–Rhys factor is 20. That makes the band 0.78 eV wide at half its height in the cold, and 0.83 eV at 300 K. The two states' parabolas cross 0.14 eV up, which is the classical barrier to capture without light. Any error in HSE06's gap passes into these energies. This capture is at the level (+1/0), 2.05 eV above the valence-band top and 2.43 eV below the conduction-band bottom. That isn't among the levels above, since the state at a charge of 0 misses being stable by 0.06 eV where it comes nearest. In that state, its 4 nearest O (at first 1.75 Å away) move by up to 0.8 Å outwards, and 4 atoms have between them formed 2 O–O bonds of 1.50 Å.", "At a charge of +4 at least one starting structure didn't settle, or rearranged the whole cell, and is left out. At a charge of −2 or above, the vacancy's holes can bond the anions around it in many ways. So further starting structures brought those anions together, or moved one towards the empty site. The most promising new structures, if any, were also relaxed in r²SCAN, and count where it finds them clearly lower. A still lower one isn't ruled out."]}, "run_times": {"this_property": ["Our DFT code, r²SCAN single point (16 atoms, 48 k-points): 10 s on 4 vCPUs (AMD EPYC).", "Our DFT code, HSE06 single point with band energies (16 atoms, 30 k-points, bands at 2 k-points): 52 s on 16 vCPUs (AMD EPYC).", "Our DFT code, r²SCAN single point with band energies (16 atoms, 120 k-points, bands at 4 k-points): 18 s on 4 vCPUs (AMD EPYC).", "Our DFT code, r²SCAN DFPT Γ-point phonons, permittivity and Born charges with their ground state (16 atoms, 48 k-points, further k-points of its own for the field's response): 43 s on 16 vCPUs (AMD EPYC).", "pydefect, finite-size charge corrections, 68 runs: 2 to 6 s each on 4 vCPUs, summing to 4.2 min.", "Its runs, timed or not, include those on the perfect crystal, and any on an element, but not those behind its hull of competing phases."]}}